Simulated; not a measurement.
{"fragment": "Ta(CH3O)5", "formula": "TaC5H15O5", "covered_by": "CH3*, 14 in the cell, or 7.5 a nm²", "face": "Al₃Ta(110)", "about": "Part of a network of reactions for the thermal atomic layer deposition of Al3Ta on itself. The slab was cut from the crystal at rev-vdW-DF2's lattice (a = 3.846, c = 8.550 Å), and is 8.1 Å thick, with its lowest 57% of atoms held and Al outermost. In rev-vdW-DF2 it had the lowest surface energy of 23 endings of 9 low-index faces that aren't polar, each in its smallest cell, at chemical potentials midway between those of the film's equilibria with its two neighbouring solids. In rev-vdW-DF2's tests of this slab with Cl, CO and an adatom, a finer k-mesh than the energies' moved an energy of adsorption by up to 0.01 eV (0.7%), a wider cell (where the site was the same) by 0.01 eV (0.6%), and more held layers by 0.04 eV (2.3%), where the percentages are of those energies' mean size.", "method": "Plane-wave PAW DFT in our DFT code. rev-vdW-DF2 made the structures and vibrations, from starts that learned potentials proposed, and r²SCAN+rVV10, optB88-vdW and RPBE are single points on those structures. optB88-vdW is close kin to rev-vdW-DF2, so their agreement shows little. RPBE has no dispersion, so it binds large fragments too weakly, to the slab and to each other. A star marks what is adsorbed. Energies are electronic, with no zero-point energy unless they say so. PET-MAD ran with D3 dispersion. The slab is Al88Ta24, with its lowest 64 atoms held, in a cell of 1.86 nm² by 30 Å, with a dipole correction. Its k-mesh is 2×2 shifted for structures and 3×3 shifted for energies, which are extrapolated from a Gaussian smearing of 0.2 eV. Each energy had a search for lower electronic states. rev-vdW-DF2's also tested for a magnet, and the other methods have spin only where it found one. In a bond or a structure the slab's atoms are marked (s) and the layer's (l), and z is from the slab's highest atom under the layer alone. Atoms count as bonded within 1.22 times the sum of their covalent radii plus 0.1 Å, and hollows of different stacking aren't told apart. Wavenumbers are with the slab held still, so by the reduced mass the stretch of a bond to one of its atoms is too low, by up to about half where that atom is much the lighter. The layer is held still too, so the stretch of a heavy atom's bond to one of its light atoms can be several times too low. The layer's copies are spectators, and whatever the equation names is added to them. Every structure has that same count, which stay whole on the slab but are arranged anew, and its energy is taken against the layer alone, as its own search arranged it, which needn't be the lowest way. What is added can squeeze the spectators into the rest of a small cell, which can cost more than on a wide face at this coverage. Only a metal atom that is added, bare or in a complex, may bond to spectators, and not if one of its ligands is their like. Any other bond to one counts as another species, and so as another step. Whether such a layer would form, or last at a process's temperature, isn't tested here.", "the_layer_alone_in_rev-vdW-DF2": {"copies_by_their_bonds": {"C to 1 Al": 12, "C to 1 Al and 1 Ta; H to 1 Ta": 2}}, "known_errors": ["Against 9 binding energies of H, O and small molecules on Ru, Rh and Ir, derived from measurements, the mean absolute error was 0.33 eV (29% of the mean size) in rev-vdW-DF2, 0.49 (43%) in r²SCAN+rVV10, 0.33 (29%) in optB88-vdW and 0.29 (25%) in RPBE. In rev-vdW-DF2, all of them were too strong. RPBE's error is mostly that of NH₃ and two alkanes, which it binds too weakly or not at all. In rev-vdW-DF2, 7 differences between them of over 0.2 eV (0.61 on average) were 25% off, and 100% had the right sign. So rev-vdW-DF2 missed our pass mark (0.2 eV and 25%, with differences under 50% off and 85% right in sign). Trends between faces are barely tested. No measured case had a halogen, a precursor or a large ligand, or was on Mo or a compound.", "In all 26 whole reactions that were checked against tabulated enthalpies (of metal halides, carbonyls and RuO₄), all four methods put the way from the gaseous precursor to the film too far uphill, by a mean 1.6 to 1.9 eV a molecule (47% to 57% of the mean size). Their spread doesn't show this error, and how it's shared among the steps is unknown.", "That check is of clean faces. Among spectators only two values were checked, water's binding among O on Ru and CO's barrier to burning among O on Rh (with 0.44 of a layer, against the measured 0.5), and the mean absolute error was 0.18 eV (20% of the mean size) in rev-vdW-DF2, 0.33 (37%) in r²SCAN+rVV10, 0.18 (21%) in optB88-vdW and 0.27 (30%) in RPBE. These are too few for a pass.", "A lower arrangement may exist. A fragment that is no step's reactant has seldom had such a start.", "Of 161 random states and tops on covered faces, a search twice as long from another seed found one lower by over 0.1 eV for 29 (18%), by 1.12 eV at most, and only a higher one for 25. It found one for 1 of the 2 that had none.", "In 14 random cases with no spin in the narrower cells, VASP's r²SCAN+rVV10 gave the saddles' heights over their two ends within 0.008 eV of this program's on average (1.0% of their mean size), and 0.04 eV at worst."], "search": "The learned potential PET-MAD relaxed 56 starts, and then 32 changes to the lowest. The starts brought the free molecule down onto the layer or into a hole in it, or took its poses from the clean face, so a lower form may lie behind a barrier. Some were set aside, as one of the slab's atoms left its site (9 starts). Another learned potential relaxed the lowest again. DFT relaxed 4 of the proposed structures.", "reaction": "Ta(CH3O)5(g) → Ta(CH3O)5*", "its_energy_eV": {"covered": {"rev-vdW-DF2": -0.58, "r²SCAN+rVV10": -0.67, "optB88-vdW": -0.84, "RPBE": 0.49, "range": "1.33 eV, 206% of their mean size (0.26 eV without RPBE)", "signs": "differ, but only by RPBE's"}, "clean": {"rev-vdW-DF2": -3.4, "r²SCAN+rVV10": -3.8, "optB88-vdW": -3.54, "RPBE": -1.38}}, "rise_from_the_clean_face_eV": {"rev-vdW-DF2": 2.81, "r²SCAN+rVV10": 3.13, "optB88-vdW": 2.7, "RPBE": 1.86, "range": "1.27 eV, 48% of their mean size (0.43 eV without RPBE)", "signs": "agree"}, "in_rev-vdW-DF2": {"bonded": "it lies clear of the slab", "bonded_on_the_clean_face": "Ta to 4 Al and 1 Ta; O to 1 Al (×4)", "bonds_to_the_slab_Å": "none, and the nearest contact is 3.75 Å", "own_bonds_Å": {"Ta1–O6": 1.91, "C2–O6": 1.4, "Ta1–O11": 1.93, "C7–O11": 1.41, "Ta1–O16": 1.95, "C12–O16": 1.41, "Ta1–O21": 1.93, "C17–O21": 1.41, "Ta1–O26": 1.9, "C22–O26": 1.42}, "bader_charge_e": "not given, as its basins were doubtful", "work_function_eV": {"the_layer_alone": 4.75, "with_it": 4.65}, "wavenumbers_cm-1": "17 20 26 36 49 55 64 75 77 93 94 97 105 113 120 128 133 141 145 178 189 196 207 252 279 293 299 323 458 485 512 534 550 1062 1075 1087 1105 1131 1134 1137 1138 1139 1140 1141 1144 1145 1145 1178 1412 1415 1422 1423 1429 1433 1437 1437 1439 1440 1442 1443 1443 1445 1448 2881 2886 2892 2894 2913 2943 2945 2953 2953 2963 2964 2967 2968 2982 2985", "to_the_nearest_spectators_Å": ["H14–H(l) 2.24", "H14–H(l) 2.58", "H18–H(l) 2.60"], "structure_Å": "Ta1 0.00 0.00 5.58; C2 -2.99 1.23 5.07; H3 -3.62 0.49 4.56; H4 -3.53 1.64 5.93; H5 -2.80 2.06 4.36; O6 -1.79 0.64 5.48; C7 0.28 -2.66 4.02; H8 1.34 -2.63 4.34; H9 -0.18 -3.60 4.38; H10 0.24 -2.67 2.92; O11 -0.43 -1.55 4.53; C12 0.05 3.00 4.91; H13 -0.70 3.13 5.71; H14 -0.46 3.18 3.94; H15 0.83 3.77 5.03; O16 0.65 1.72 4.94; C17 3.14 0.05 5.25; H18 3.71 -0.59 4.55; H19 3.70 0.11 6.20; H20 3.05 1.06 4.82; O21 1.86 -0.50 5.47; C22 0.86 -0.74 8.43; H23 1.80 -1.08 7.95; H24 0.40 -1.60 8.95; H25 1.09 0.04 9.17; O26 -0.04 -0.24 7.47; H(l) -1.25 2.85 1.87; H(l) 1.59 3.58 2.41; H(l) 4.68 -1.77 2.45"}, "notes": ["Ta(CH3O)5* is bound differently on the clean face (Ta to 4 Al and 1 Ta; O to 1 Al (×4)), so the two faces' values are of unlike states."], "doubts": ["Some of these results are doubtful; see the notes after them."], "notes_on_the_results": {"doubts": ["In rev-vdW-DF2 1 of 4 starts of Ta(CH3O)5* on the clean face didn't stay as they were. The lowest of those became Ta(CH3O)4* + CH3O*, 0.36 eV above the given state, which may be short-lived."]}, "run_times": ["a search for a fragment's layers with the learned potential PET-MAD (232 atoms): 8,874 s on 16 vCPUs (Intel Xeon).", "anneals by molecular dynamics, and relaxations with a learned potential, and not DFT (168 atoms): 53 s on one shared H100.", "relaxations with a learned potential, and not DFT, 2 runs (168 to 194 atoms): 2 to 5 s each on one shared H100.", "rev-vdW-DF2 relaxation of a slab in our DFT code, 8 runs (168 to 194 atoms): 190 to 952 s each on 16 vCPUs (AMD EPYC, Intel Xeon).", "rev-vdW-DF2 single point on a slab in our DFT code, with a search for lower electronic states, 5 runs (168 atoms): 83 to 1,169 s each on 16 vCPUs (AMD EPYC, Intel Xeon).", "a search for a fragment's poses with the learned potential PET-MAD (138 atoms): 2,104 s on 16 vCPUs (AMD EPYC).", "a search for a fragment's poses among spectators with the learned potential PET-MAD (194 atoms): 2,148 s on 16 vCPUs (AMD EPYC).", "r²SCAN+rVV10 single point on a slab in our DFT code, with a search for lower electronic states, 4 runs (168 to 194 atoms): 236 to 502 s each on 16 vCPUs (AMD EPYC, Intel Xeon).", "optB88-vdW single point on a slab in our DFT code, with a search for lower electronic states, 4 runs (168 to 194 atoms): 95 to 166 s each on 16 vCPUs (AMD EPYC, Intel Xeon).", "RPBE single point on a slab in our DFT code, with a search for lower electronic states, 4 runs (168 to 194 atoms): 86 to 122 s each on 16 vCPUs (AMD EPYC, Intel Xeon).", "a run of our DFT code that needed more memory, 2 runs (194 atoms): 246 to 291 s each on 16 vCPUs (AMD EPYC).", "rev-vdW-DF2 single point on a slab in our DFT code, with a search for lower electronic states, 2 runs (194 atoms): 266 to 1,059 s each on 32 vCPUs (AMD EPYC, Intel Xeon).", "rev-vdW-DF2 force constants of an adsorbate by finite differences in our DFT code, 5 runs (194 atoms): 978 to 1,478 s each on 16 vCPUs (AMD EPYC, Intel Xeon).", "rev-vdW-DF2 relaxation with a molecule's height held in our DFT code, with the learned potential PET-MAD choosing the steps (194 atoms): 658 s on 16 vCPUs (AMD EPYC)."]}